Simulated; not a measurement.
{"formula": "LaAgTe2", "space_group": "P2_1/c", "property": "phonon spectrum", "method": {"name": "harmonic phonons by finite displacements in r²SCAN+rVV10", "program": "The DFT code for the forces and phonopy 4.13 for the interpolation, with our own scripts for the force constants and sums", "known_error": "In our tests of r²SCAN on insulators without moments, the highest optical frequency at Γ, without any longitudinal shift, was typically 1.3% from the measured one (91 crystals) and the entropy at 298 K 1.2% (62), with nine in ten within about 6 and 4%, but one soft polar mode was 30% too low."}, "notes": ["The force constants are from frozen waves at 8 distinct wavevectors, on a superlattice that is at least 14 Å across.", "The LO–TO splitting is from Born charges and ε∞ found by perturbation theory with r²SCAN.", "The optical frequencies at Γ are without the shift of the longitudinal modes.", "The sums over the modes are given whether or not the crystal survives to each temperature, and leave out anharmonicity and thermal expansion.", "An instability between the calculated wavevectors could be missed, as could a weak one to a uniform strain.", "The Debye temperature is that of a Debye spectrum with the same mean frequency, and can lie far from the usual one, which rests on the sound waves.", "The dispersion's lines are in the reciprocal axes of the conventional cell, and run from Γ up to the wave that doubles the primitive cell. A point with * is interpolated, which is least sure for the lowest branches, and can make a real mode imaginary. At ζ = 0 the longitudinal modes have their shift for that direction.", "Wavevectors q are in the reciprocal axes of the conventional cell.", "The values leave out spin–orbit coupling.", "The remaining notes are on the crystal's structure and ground state.", "r²SCAN+rVV10 puts Cu's and Ag's filled d levels too high, so such a compound's gap is typically 0.6 to 1.1 eV too narrow, and can close.", "With spin–orbit coupling a gap in r²SCAN+rVV10 is usually too narrow, so it needn't be nearer the real one than the gap without."], "values": {"has_imaginary_modes": false, "highest_frequency_cm-1": 161, "optical_frequencies_at_gamma_cm-1": [40, 42, 50, 52, 54, 57, 57, 60, 62, 66, 70, 71, 71, 76, 77, 78, 81, 89, 90, 91, 93, 102, 104, 107, 108, 116, 117, 120, 120, 121, 122, 122, 128, 128, 129, 130, 131, 132, 135, 136, 141, 146, 146, 147, 148], "highest_longitudinal_frequency_at_gamma_cm-1": 161, "frequencies_at_zone_boundary_cm-1": {"q = (1/2, 0, 0)": [28, 32, 32, 35, 43, 48, 49, 52, 55, 59, 60, 60, 61, 62, 69, 73, 75, 77, 85, 87, 87, 90, 90, 91, 94, 101, 108, 108, 110, 115, 120, 123, 124, 127, 127, 129, 129, 129, 134, 135, 135, 138, 140, 142, 142, 144, 146, 158], "q = (1/2, 0, 1/2)": [32, 32, 37, 37, 49, 49, 52, 52, 55, 55, 60, 60, 66, 66, 77, 77, 78, 78, 81, 81, 87, 87, 90, 90, 99, 99, 111, 111, 113, 113, 118, 118, 120, 120, 124, 124, 130, 130, 133, 133, 138, 138, 141, 141, 145, 145, 149, 149], "q = (0, 0, 1/2)": [32, 32, 34, 34, 49, 49, 55, 55, 58, 58, 60, 60, 64, 64, 67, 67, 79, 79, 83, 83, 92, 92, 93, 93, 95, 95, 110, 110, 111, 111, 120, 120, 122, 122, 125, 125, 129, 129, 133, 133, 137, 137, 142, 142, 146, 146, 151, 151], "q = (0, 1/2, 0)": [34, 34, 36, 36, 47, 47, 52, 52, 58, 58, 64, 64, 68, 68, 71, 71, 77, 77, 78, 78, 85, 85, 92, 92, 102, 102, 106, 106, 113, 113, 120, 120, 120, 120, 126, 126, 129, 129, 133, 133, 137, 137, 144, 144, 148, 148, 152, 152], "q = (1/2, 1/2, 1/2)": [37, 37, 39, 39, 48, 48, 51, 51, 55, 55, 56, 56, 60, 60, 66, 66, 78, 78, 82, 82, 95, 95, 102, 102, 107, 107, 111, 111, 112, 112, 115, 115, 121, 121, 124, 124, 130, 130, 131, 131, 136, 136, 139, 139, 145, 145, 147, 147], "q = (1/2, 1/2, 0)": [38, 38, 38, 38, 42, 42, 52, 52, 57, 57, 60, 60, 64, 64, 71, 71, 77, 77, 81, 81, 86, 86, 98, 98, 103, 103, 107, 107, 112, 112, 117, 117, 121, 121, 126, 126, 131, 131, 134, 134, 137, 137, 141, 141, 145, 145, 150, 150], "q = (0, 1/2, 1/2)": [38, 38, 41, 41, 44, 44, 51, 51, 54, 54, 60, 60, 64, 64, 73, 73, 78, 78, 82, 82, 90, 90, 98, 98, 106, 106, 109, 109, 114, 114, 116, 116, 122, 122, 126, 126, 127, 127, 131, 131, 134, 134, 136, 136, 148, 148, 152, 152]}, "dispersion_cm-1": {"(ζ, 0, 0)": {"ζ = 0": [0, 0, 0, 40, 42, 50, 52, 54, 57, 57, 60, 62, 66, 70, 71, 71, 76, 78, 81, 81, 89, 90, 91, 93, 102, 104, 108, 109, 117, 120, 120, 121, 121, 122, 126, 128, 129, 129, 130, 131, 132, 136, 141, 144, 146, 146, 148, 158], "ζ = 1/4*": [18, 20, 31, 38, 44, 45, 51, 53, 54, 56, 57, 65, 65, 67, 70, 72, 74, 81, 82, 83, 88, 89, 92, 92, 100, 102, 108, 110, 112, 115, 121, 121, 124, 125, 125, 127, 129, 130, 133, 134, 135, 137, 139, 143, 144, 146, 146, 158], "ζ = 1/2": [28, 32, 32, 35, 43, 48, 49, 52, 55, 59, 60, 60, 61, 62, 69, 73, 75, 77, 85, 87, 87, 90, 90, 91, 94, 101, 108, 108, 110, 115, 120, 123, 124, 127, 127, 129, 129, 129, 134, 135, 135, 138, 140, 142, 142, 144, 146, 158]}, "(0, ζ, 0)": {"ζ = 0": [0, 0, 0, 40, 42, 50, 52, 54, 57, 57, 60, 62, 66, 70, 71, 72, 76, 77, 78, 81, 89, 90, 91, 94, 102, 104, 107, 108, 116, 117, 120, 120, 122, 122, 127, 128, 128, 130, 131, 132, 135, 136, 141, 146, 146, 147, 148, 161], "ζ = 1/4*": [19, 20, 33, 40, 46, 50, 52, 53, 56, 56, 58, 61, 68, 68, 69, 70, 73, 79, 80, 84, 86, 88, 90, 100, 101, 103, 105, 106, 112, 115, 118, 120, 120, 123, 127, 127, 129, 130, 130, 135, 137, 137, 143, 145, 145, 148, 148, 158], "ζ = 1/2": [34, 34, 36, 36, 47, 47, 52, 52, 58, 58, 64, 64, 68, 68, 71, 71, 77, 77, 78, 78, 85, 85, 92, 92, 102, 102, 106, 106, 113, 113, 120, 120, 120, 120, 126, 126, 129, 129, 133, 133, 137, 137, 144, 144, 148, 148, 152, 152]}, "(0, 0, ζ)": {"ζ = 0": [0, 0, 0, 40, 42, 50, 52, 56, 57, 57, 60, 62, 66, 70, 71, 71, 76, 77, 78, 81, 89, 90, 91, 93, 102, 104, 108, 108, 116, 117, 120, 120, 121, 122, 128, 128, 129, 130, 131, 132, 135, 136, 141, 145, 146, 146, 148, 157], "ζ = 1/4*": [17, 20, 35, 41, 41, 47, 51, 53, 57, 58, 61, 63, 67, 68, 68, 70, 77, 79, 80, 82, 88, 92, 93, 94, 100, 102, 103, 111, 113, 117, 117, 120, 122, 125, 125, 126, 129, 130, 132, 134, 135, 136, 140, 144, 146, 147, 148, 155], "ζ = 1/2": [32, 32, 34, 34, 49, 49, 55, 55, 58, 58, 60, 60, 64, 64, 67, 67, 79, 79, 83, 83, 92, 92, 93, 93, 95, 95, 110, 110, 111, 111, 120, 120, 122, 122, 125, 125, 129, 129, 133, 133, 137, 137, 142, 142, 146, 146, 151, 151]}}, "density_of_states": {"bin_width_cm-1": 10, "percent_of_modes": [0, 0, 1, 5, 6, 10, 8, 7, 7, 6, 7, 9, 12, 10, 9, 2]}, "mean_frequency_cm-1": 95, "mean_frequency_by_element_cm-1": {"Ag": 84, "La": 94, "Te": 102}, "debye_temperature_of_the_mean_frequency_K": 183, "widest_gap_cm-1": 0, "zero_point_energy_meV_per_atom": 17.7, "vibrational_free_energy_meV_per_atom": {"50 K": 16, "100 K": 8, "200 K": -23, "298 K": -66, "600 K": -243, "1000 K": -537}, "vibrational_entropy_J_per_K_mol_atoms": {"50 K": 9.0, "100 K": 21.4, "200 K": 37.2, "298 K": 46.9, "600 K": 64.1, "1000 K": 76.8}, "isochoric_heat_capacity_J_per_K_mol_atoms": {"50 K": 14.0, "100 K": 21.1, "200 K": 23.9, "298 K": 24.4, "600 K": 24.8, "1000 K": 24.9}, "isochoric_specific_heat_at_298_K_J_per_g_K": 0.195, "mean_on_site_force_constant_N_per_m": {"Ag": 54, "La": 81, "Te": 87}, "rms_displacement_along_one_axis_at_298_K_Å": {"Ag": 0.138, "La": 0.106, "Te": 0.106}, "rms_displacement_along_one_axis_at_0_K_Å": {"Ag": 0.048, "La": 0.039, "Te": 0.04}, "rms_displacement_by_axis_at_298_K_Å": {"Ag": {"a": 0.135, "b": 0.14, "c": 0.139}, "La": {"a": 0.114, "b": 0.098, "c": 0.104}, "Te": {"a": 0.113, "b": 0.102, "c": 0.103}}}, "structure": {"cell": {"a": 7.352, "b": 8.204, "c": 7.942, "beta": 96.54}, "sites": [["Ag", "4e", 0.066, 0.1635, 0.0402], ["La", "4e", 0.3036, 0.5429, 0.2008], ["Te", "4e", 0.1125, 0.6023, 0.7891], ["Te", "4e", 0.4302, 0.225, 0.9986]], "relaxed_in": "r²SCAN+rVV10", "starting_structure": "a calculated one from the Alexandria database"}, "ground_state": {"method": "r²SCAN+rVV10", "program": "dft", "energy_above_hull_meV_per_atom": 6, "magnetic_order": "none"}, "notes_on_the_results": {"notes": ["The zone's boundary is listed only where a wave doubles the cell. The softest mode there has 55% of its kinetic energy on Ag and 36% on Te. Ag moves furthest.", "The spectrum has no gap wider than 6 cm⁻¹."]}, "run_times": {"this_property": ["r²SCAN+rVV10 single point, 109 runs: from 36 s (16 atoms, 128 k-points) to 5.0 min (32 atoms, 4×4×4 k-mesh) on 16 vCPUs, summing to 3.8 h.", "r²SCAN DFPT permittivity and Born charges with their ground state (16 atoms, 54 k-points, 160-point k-mesh for the density and further k-points of its own for the field's response): 6.2 min on 16 vCPUs (Intel Xeon).", "phonopy, phonon spectrum and thermal properties from given force constants (16 atoms): 8 s on 4 vCPUs (Intel Xeon).", "phonopy, phonon density of states from given force constants (16 atoms): 3 s on 4 vCPUs (Intel Xeon).", "phonopy, phonon dispersion from given force constants (16 atoms): 3 s on 4 vCPUs (Intel Xeon).", "Together these used 62 vCPU-hours."]}}